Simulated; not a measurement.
{"formula": "SrCuO2(O2)", "space_group": "P-1", "property": "a calculation that gave no result", "of": {"calculation": "the phonons' Boltzmann equation", "settings": {"functional": "r2SCAN", "temperature": 300, "grain": 100}}, "method": {"name": "the phonons' Boltzmann equation, for the crystal as relaxed in r²SCAN", "program": "dft"}, "notes": ["The remaining notes are on the crystal's structure and ground state.", "r²SCAN can choose the wrong magnetic order, or give one to a crystal that really has none."], "caution": "The crystal's structure or ground state is in some doubt; see the notes after the results.", "structure": {"cell": {"a": 4.476, "b": 5.661, "c": 6.469, "alpha": 76.23, "beta": 87.42, "gamma": 86}, "sites": [["Sr", "2i", 0.217, 0.0728, 0.2131], ["Cu", "2i", 0.1937, 0.3979, 0.655], ["O", "2i", 0.0692, 0.707, 0.5089], ["O", "2i", 0.269, 0.1007, 0.8158], ["O", "2i", 0.2882, 0.5942, 0.1216], ["O", "2i", 0.4896, 0.5389, 0.7782]], "relaxed_in": "r²SCAN", "starting_structure": "a calculated one from the Alexandria database"}, "ground_state": {"method": "r²SCAN", "program": "dft", "energy_above_hull_meV_per_atom": 91, "magnetic_order": "antiferromagnetic"}, "notes_on_the_results": {"notes": ["The conductivity isn't settled, since in 12 of the 71 pairs of displaced supercells the electrons settled with other magnetic moments than the crystal's at rest.", "The remaining notes are on the crystal's structure and ground state.", "Against the structure on which the magnetic orders were first compared, the lowest one's relaxation strains the crystal by up to 3.5% and shifts atoms by up to 0.12 Å.", "Where a spin is spread over several atoms, as here, the gap in r²SCAN was typically about half of HSE06's in our tests."]}, "run_times": {"this_calculation": ["Drawing of randomly displaced supercells: 2 s on 4 vCPUs (Intel Xeon).", "r²SCAN single point, 146 runs (spin-polarised): from 12 s (36 atoms, 12 k-points) to 89 s (60 atoms, 3×3×3 k-mesh) on 16 vCPUs (AMD EPYC), summing to 68 min.", "Together these used 18 vCPU-hours."]}}